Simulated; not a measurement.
{"formula": "KAg2SbS4", "space_group": "I-42m", "property": "band gap under pressure", "method": {"name": "r²SCAN+rVV10, from cells of slightly less and more volume with the shape and atoms relaxed, at 0 K", "program": "dft", "known_error": "In our tests of r²SCAN on nine mostly stiff crystals without moments, the gap's dE/d ln V was on average 1.0 eV from the measured one and its dE/dP 7 meV per GPa, though a soft crystal's error per GPa can be many times that."}, "notes": ["The slopes leave out spin–orbit coupling, which can change them.", "The remaining notes are on the crystal's structure and ground state.", "r²SCAN+rVV10 puts Cu's and Ag's filled d levels too high, so such a compound's gap is typically 0.6 to 1.1 eV too narrow, and can close."], "caution": "Some of these results are doubtful; see the notes after them.", "structure": {"cell": {"a": 6.865, "c": 8.349}, "sites": [["K", "2a", 0, 0, 0], ["Ag", "4d", 0, 0.5, 0.25], ["Sb", "2b", 0, 0, 0.5], ["S", "8i", 0.1996, 0.1996, 0.3409]], "relaxed_in": "r²SCAN+rVV10", "starting_structure": "a measured one from the Crystallography Open Database"}, "values": {"gap_slope_with_pressure_meV_per_GPa": -101, "gap_slope_with_log_volume_eV": 3.2, "least_direct_gap_slope_with_log_volume_eV": 4.72, "hydrostatic_bulk_modulus_GPa": 31.8}, "ground_state": {"method": "r²SCAN+rVV10", "program": "dft", "energy_above_hull_meV_per_atom": 8, "band_gap_eV": 0.59, "band_gap_with_spin_orbit_eV": 0.59, "magnetic_order": "none"}, "notes_on_the_results": {"notes": ["With 2% less and more volume (steps of 0.02 in ln V), and the shape and atoms relaxed, the pressure changes by +0.66 and −0.61 GPa, which is a bulk modulus of 31.8 GPa. Each 1% of volume changes a by 0.00% and c by 1.00%.", "The r²SCAN+rVV10 gap changes by −65 meV when squeezed and by +63 meV when stretched, so dE/d ln V is 3.20 eV and dE/dP is −100.5 meV per GPa.", "The least direct gap changes by −94 meV when squeezed and by +95 meV when stretched, so its dE/d ln V is 4.72 eV and its dE/dP is −148.2 meV per GPa.", "Its elastic constants didn't settle whether the structure is mechanically stable, and these results are for it with its symmetry kept."]}, "run_times": {"this_property": ["r²SCAN+rVV10 relaxation in a fixed cell, 5 runs (8 atoms, 192 k-points): from 9 s (1 step) to 16 s (4 steps) on 16 vCPUs (AMD EPYC), summing to 62 s.", "r²SCAN+rVV10 single point with band energies, 3 runs (8 atoms, 5×5×5 k-mesh, bands at 37 k-points): 16 to 17 s each on 4 vCPUs (AMD EPYC), summing to 49 s.", "Together these used 20 vCPU-minutes."]}}